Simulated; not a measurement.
{"property": "capture of carriers at a defect's level", "host": "4H-SiC", "formula": "SiC", "space_group": "P6_3mc", "defect": "B on a site of C next to Mg on a site of Si", "symbol": "B_C–Mg_Si", "level": "(-2/-3)", "lies_on": "the quasi-cubic site of C and the quasi-cubic site of Si", "series": ["Capture at the levels of B_C–Mg_Si in 4H-SiC", "Capture at the (-2/-3) level of B_C in 4H-SiC, alone and with a neighbouring defect", "Capture at the (-2/-3) level of Mg_Si in 4H-SiC, alone and with a neighbouring defect"], "method": "Every value is calculated by DFT, and not measured, in our plane-wave PAW DFT code. Each is under its method's name: the screened hybrid HSE06; DD-r²SCAN, which is r²SCAN with a share of 1/ε∞ = 0.151 of unscreened exact exchange; the middle-range hybrid HISS; or plain r²SCAN, whose gap is too narrow. The cell has 160 sites, on r²SCAN's lattice, with a shifted 2×2×2 k-mesh and smooth cutoffs centred on 390 eV (HSE06, DD-r²SCAN, HISS and r²SCAN). Each charge's start came from a search of many sites, shapes and spins in r²SCAN and HSE06, on an earlier build. HSE06 relaxed those starts. To find two states that a downhill path joins, one charge's structure is then given the other charge and relaxed. Each method relaxed both states at those spins, and followed each along the line through the minima, with closed shells kept unpolarised. Lower electronic states were searched for at both minima's structures, and not at the other points. The points take a looser SCF tolerance than the default, which moved a test's energy by under 0.2 meV. Where the carrier leaves its orbital on the defect, the difference of the two curves is extended as a straight line. Levels have Kumagai and Oba's correction (Phys. Rev. B 89, 195205), and count from that method's own band edges. The ions beyond the cell are added, as a second vibration that a point charge displaces, to the relaxation energies, Huang–Rhys factors, light, barriers and cross-sections. Cross-sections follow Alkauskas, Yan and Van de Walle (Phys. Rev. B 90, 075202), on each method's anharmonic curves. All take HSE06's electron–phonon coupling with the bands within 26 meV of the edge, uncorrected for the cell's charge, and a point charge's Sommerfeld factor at HSE06's harmonic mean mass. That analysis is by our own code. There is no spin–orbit coupling, dispersion term, vibrational entropy or narrowing of the gap by vibrations.", "lab_check": {"result": "This kind missed most of the marks that were set before it was compared with measurements. Only its levels passed. The figures are HSE06's, mostly for Si, Ge and GaN, and no gate oxide or silicon nitride was checked.", "levels": "Passed in HSE06 and DD-r²SCAN, and missed in the other two. 55 of 57 were found, and missed by 0.13 eV on average (10% of the gap), and by up to 0.67. DD-r²SCAN's missed by 0.13, HISS's by 0.18 and r²SCAN's by 0.28. Differences within a host missed by 0.14 eV, which is 90% of their mean size, though those over 0.2 eV had the right sign in 93% of pairs. The only three in oxides (Ga₂O₃ and ZnO) were all about 0.4 eV too shallow (34 to 71% of their depth). HSE06's gaps of GaN and AlN are 8% too narrow, and the other hybrids' 5 to 16% too wide. Oxides' gaps may be further off.", "relaxation_energies": "Missed. 20 were too large by 0.17 eV on average (53% of the measured mean), as an offset and not a factor, and the other hybrids' were larger still. In GaN about 0.07 eV of that comes from how the measured ones are defined. Changes within a host were good to 28%, and those over 0.1 eV had the right sign in 96% of pairs. Ten phonon energies were 37% too low, largely as they leave out the ions beyond the cell.", "light": "Missed. All 16 energies were too low, by 0.45 eV on average (17%; DD-r²SCAN's missed by 12% and HISS's by 11%) and by up to 1.3 in ZnO, though changes over 0.2 eV within a host all had the right sign. Ten widths in GaN were within 11% on average, but their order was unreliable.", "cross_sections": "Missed badly. 30 of 44 got a value. The 16 that release under three times their relaxation energy were off by a median factor of 10, and by up to 10⁵. The other 14 were off by a median factor of about 6,000, and by up to 10¹⁰ or more, nearly all too low, as were all 7 at attractive centres.", "barriers": "Missed. The cross-sections' own had a value for only 11, which missed by 0.02 eV on average, or as much as their size. Of the 16 classical barriers on the curves, 8 were under 0.1 eV, and the rest were 0.12 to 2.3 eV. So a high barrier or a small cross-section here doesn't show that the real capture is slow."}, "known_error": "A random sample, of 69 levels of 25 defects, was repeated in HSE06 in a cell about twice as large, at one k-point. In gaps over 2 eV the levels moved by 0.3% of the gap on average, the relaxation energies by 1.5% of their mean and the barriers by 5% of theirs. In narrower gaps those were 1.3%, 7% and 27%, the last mostly in a few cases. Cross-sections typically moved under twofold, but at worst by over 10⁵ (in Ge). By the later, fuller set of those repeats, about one in nine distances between the minima, and one in seven Huang–Rhys factors, moved by 10% or more. Searching 26 crossings in all coordinates changed their barriers by about 20% of their mean, and lowered 5 by over 0.1 eV. In a small cell, VASP's HSE06 repeated 172 sums of the two relaxation energies to 0.3% of their mean in the wider gaps, and to 0.5% in the narrower. In one more it ended in another electronic state, and was 55% higher. A barrier that rests on an extended curve is rough. Searching 61 defects again, with three times the random moves, found a lower state at 7 of their 183 stable charges (4%).", "definitions": "Q is the mass-weighted distance along the straight line from the higher charge's minimum (x = 0) to the lower's (x = 1). A charge's relaxation energy is its energy at the other's structure above its own minimum. Its phonon energy is from the cell's curvature along Q about that minimum, and its Huang–Rhys factor counts the phonons in its relaxation. A barrier on the curves is the least classical energy at which the two states meet, with the carrier at its band's edge. Tunnelling or a crossing off the line can make a real activation energy far lower, and a repulsive centre's field adds to it. Marcus's is (released − λ)²/4λ, for the mean relaxation energy λ, where the two are within twofold. A capture is inverted if it releases more than the final charge's relaxation energy. Light's energies are vertical ones, between the level and that band's edge. They're given where they lie in the gap and both charges keep the carrier on the defect, and don't show that it glows. A width is at half height, for a Gaussian. It takes one vibration along the line for all those in the cell, and so is narrower than they would give wherever soft and stiff ones both take part. A cross-section is for direct capture by many phonons alone, into one final structure, and is the coefficient over √(3kT/m), with the density-of-states mass. It leaves out capture through excited or hydrogen-like states, other vibrations, Auger capture and light, so a real one can be far larger. The carrier is taken to be in its band, though many oxides trap holes by themselves. A host's atom between the sites, with an empty site beside it, has sometimes just swung aside by about 1 Å, with its bonds whole. A small v is a vacancy.", "notes_with_values_in_HSE06_unless_they_name_another_method": ["Some of these results are doubtful; see the notes after them."], "band_gap_eV": {"HSE06": 3.14, "DD-r²SCAN": 3.5, "HISS": 3.68, "r²SCAN": 2.61}, "level_above_valence_band_eV": {"HSE06": 3.05, "DD-r²SCAN": 3.26, "HISS": 3.49, "r²SCAN": 2.68}, "distance_between_the_minima_u½Å": {"HSE06": 0.71, "DD-r²SCAN": 0.72, "HISS": 0.74, "r²SCAN": 0.69}, "longest_move_of_an_atom_Å": {"HSE06": 0.05, "DD-r²SCAN": 0.06, "HISS": 0.06, "r²SCAN": 0.05}, "part_of_each_relaxation_energy_from_ions_beyond_the_cell_eV": 0.09, "states": [{"charge": -2, "net_spin_μB": 1, "structure_in_HSE06": "One B lies on a 4-fold site of C, with 3 Si at 1.89 Å and 1 Mg at 2.21 Å. One Mg lies on a 4-fold site of Si, with 3 C at 2.07 Å and 1 B at 2.21 Å. Those two atoms are 2.21 Å apart.", "relaxation_energy_eV": {"HSE06": 0.36, "DD-r²SCAN": 0.38, "HISS": 0.41, "r²SCAN": 0.34}, "phonon_energy_meV": {"HSE06": 67, "DD-r²SCAN": 68, "HISS": 70, "r²SCAN": 67}, "Huang_Rhys_factor": {"HSE06": 4.8, "DD-r²SCAN": 5.0, "HISS": 5.3, "r²SCAN": 4.5}}, {"charge": -3, "net_spin_μB": 0, "structure_in_HSE06": "One B lies on a 4-fold site of C, with 3 Si at 1.85 to 1.86 Å and 1 Mg at 2.12 Å. One Mg lies on a 4-fold site of Si, with 3 C at 2.09 to 2.10 Å and 1 B at 2.12 Å. Those two atoms are 2.12 Å apart.", "relaxation_energy_eV": {"HSE06": 0.35, "DD-r²SCAN": 0.37, "HISS": 0.4, "r²SCAN": 0.33}, "phonon_energy_meV": {"HSE06": 67, "DD-r²SCAN": 69, "HISS": 70, "r²SCAN": 67}, "Huang_Rhys_factor": {"HSE06": 4.7, "DD-r²SCAN": 4.8, "HISS": 5.1, "r²SCAN": 4.3}}], "electron_capture": {"reaction": "B_C–Mg_Si(-2) + e⁻ → B_C–Mg_Si(-3)", "centre": "repulsive", "energy_released_eV": {"HSE06": 0.09, "DD-r²SCAN": 0.24, "HISS": 0.19, "r²SCAN": -0.07}, "barrier_on_the_curves_eV": {"HSE06": 0.05, "DD-r²SCAN": 0.01, "HISS": 0.03}, "Marcus's_barrier_eV": {"HSE06": 0.05, "DD-r²SCAN": 0.01, "HISS": 0.03, "r²SCAN": 0.12}, "absorbed_light_that_frees_the_carrier_eV": {"HSE06": 0.46, "DD-r²SCAN": 0.62, "HISS": 0.6, "r²SCAN": 0.27}, "direct_multiphonon_cross_section_at_300_K_cm²": {"HSE06": 3.2e-20, "DD-r²SCAN": 1.2e-19, "HISS": 7.5e-20, "r²SCAN": 9.5e-22}, "its_range_among_the_hybrids_in_decades": 0.6, "in_HSE06": {"coupling_eV_per_u½Å": 0.025, "coupling_taken_at": "B_C–Mg_Si(-3)", "Sommerfeld_factor_at_300_K": 0.00034, "coefficient_at_300_K_cm³_per_s": 6.3e-13, "cross_section_cm²": {"150 K": 2.8e-21, "450 K": 1e-19}, "its_activation_energy_near_300_K_eV": 0.08}}, "hole_capture": {"reaction": "B_C–Mg_Si(-3) + h⁺ → B_C–Mg_Si(-2)", "centre": "attractive", "energy_released_eV": {"HSE06": 3.05, "DD-r²SCAN": 3.26, "HISS": 3.49, "r²SCAN": 2.68}, "barrier_rests_on_an_extended_curve_in": "HSE06 and r²SCAN", "barrier_on_the_curves_eV": {"HSE06": "over 2.5", "DD-r²SCAN": "over 2.5", "HISS": "over 2.5", "r²SCAN": "over 2.5"}, "Marcus's_barrier_eV": {"HSE06": "over 2.5", "DD-r²SCAN": "over 2.5", "HISS": "over 2.5", "r²SCAN": "over 2.5"}, "emitted_light_eV": {"HSE06": 2.68, "DD-r²SCAN": 2.88, "HISS": 3.08, "r²SCAN": 2.34}, "its_width_at_0_K_eV": {"HSE06": 0.4, "DD-r²SCAN": 0.41, "HISS": 0.43, "r²SCAN": 0.39}, "doubts_on_the_cross_section": "In HSE06 the capture releases over three times its relaxation energy, where one vibration gives far too little, and other routes usually take over. The coupling along the line is very weak, as it is where symmetry forbids it, so other vibrations, or a band just past the edge, may carry the capture. An attractive centre often captures much faster through its hydrogen-like states.", "direct_multiphonon_cross_section_at_300_K_cm²": {"HSE06": "under 1e-24", "DD-r²SCAN": "under 1e-24", "HISS": "under 1e-24", "r²SCAN": "under 1e-24"}, "in_HSE06": {"coupling_eV_per_u½Å": 0.0036, "coupling_taken_at": "B_C–Mg_Si(-2)", "Sommerfeld_factor_at_300_K": 40.0}}, "agreement_between_methods": {"the_level_lies": {"in the gap's upper half": "HSE06, DD-r²SCAN and HISS", "outside the gap": "r²SCAN"}, "the_lower_barrier_on_the_curves_is": {"the electron's": "HSE06, DD-r²SCAN, HISS and r²SCAN"}, "the_electron's_capture_is": {"not inverted": "HSE06, DD-r²SCAN, HISS and r²SCAN"}, "the_hole's_capture_is": {"inverted": "HSE06, DD-r²SCAN, HISS and r²SCAN"}, "range_of_λ_among_the_hybrids_as_percent_of_its_mean": 11}, "atoms_in_HSE06": {"orbital_that_takes_the_carrier": "By Löwdin's projections at x = 0.5 and one k-point, which can make like atoms differ, it has 56% on B1 (mostly p), and 5% on the half of the atoms that is furthest from the defect.", "bonds_and_near_distances_that_change_most_Å_from_-2_to_-3": ["B1–Mg1 2.208 → 2.123", "Si3–B1 1.895 → 1.855", "Si2–B1 1.893 → 1.854", "Si1–B1 1.893 → 1.853", "Si4–C4 1.914 → 1.948", "C2–Mg1 2.067 → 2.094"], "columns": "atom | place at x = 0, in Å from the defect's middle | move to x = 1, in Å | moments at x = 0 and 1, in μB | Bader charges likewise", "nearest_atoms": ["B1 | 0.00 0.00 1.10 | 0.00 0.00 -0.05 | 0.38 0.00 | -2.52 -2.92", "Mg1 | 0.00 0.00 -1.10 | 0.00 0.00 0.04 | 0.11 0.00 | 1.61 1.61", "Si1 | 0.00 1.85 1.52 | 0.00 -0.05 0.00 | 0.06 0.00 | 2.72 2.69", "Si2 | 1.60 -0.92 1.52 | -0.05 0.03 0.00 | 0.06 0.00 | 2.72 2.69", "Si3 | -1.60 -0.93 1.52 | 0.05 0.03 0.00 | 0.06 0.00 | 2.72 2.69", "C1 | 0.00 -1.98 -1.69 | 0.00 -0.01 -0.02 | 0.02 0.00 | -2.89 -2.90", "C2 | -1.72 0.99 -1.69 | -0.01 0.00 -0.03 | 0.02 0.00 | -2.89 -2.90", "C3 | 1.72 0.99 -1.69 | 0.01 0.00 -0.02 | 0.02 0.00 | -2.89 -2.90", "Si4 | 0.00 0.00 4.00 | 0.00 0.00 -0.05 | 0.02 0.00 | 2.84 2.82", "C4 | 0.00 0.00 5.91 | 0.00 0.00 -0.01 | 0.00 0.00 | -2.86 -2.85"]}, "curves_in_HSE06": {"columns": "x | Q in u½Å | the cell's energy in eV above its own minimum, of B_C–Mg_Si(-2) | of B_C–Mg_Si(-3). Brackets mark a point that the curve leaves out, as one charge's electrons are changing their state there or before it, and a dash one that wasn't obtained.", "points": ["-3.20 | -2.28 | 2.584 | (3.895)", "-2.32 | -1.65 | 1.390 | 2.584", "-1.50 | -1.07 | 0.594 | 1.539", "-0.72 | -0.51 | 0.137 | 0.754", "0.00 | 0.00 | 0.000 | 0.264", "0.25 | 0.18 | 0.017 | 0.150", "0.50 | 0.36 | 0.068 | 0.067", "0.75 | 0.53 | 0.154 | 0.017", "1.00 | 0.71 | 0.275 | 0.000", "1.72 | 1.22 | 0.819 | 0.145", "2.46 | 1.75 | 1.682 | 0.608", "3.19 | 2.27 | 2.851 | 1.407", "3.96 | 2.81 | (4.361) | 2.607"]}, "host_crystal": {"primitive_cell_Å": ["3.0779 0.0000 0.0000", "-1.5390 2.6655 0.0000", "0.0000 0.0000 10.0772"], "supercell_matrix": [[0, 4, 0], [2, -1, -1], [-5, -2, 0]], "nearest_image_Å": 12.3, "means_over_directions_in_r²SCAN": {"optical_permittivity": 6.64, "static_permittivity": 10.0, "mean_longitudinal_optical_phonon_meV": 121}, "masses_of_one_band_and_valley_in_HSE06": {"electron": {"density_of_states": 0.35, "harmonic_mean": 0.34}, "hole": {"density_of_states": 1.6, "harmonic_mean": 0.68}}}, "notes_on_the_results": {"notes_with_values_in_HSE06_unless_they_name_another_method": ["In the search for starts this pair at -3 lay above its separated parts at every Fermi level, so there it isn't bound, and would last only while they can't move.", "In r²SCAN the level lies outside the gap, so one of the two charges would give up its carrier to a band."]}, "run_times": ["HSE06 relaxation and search for lower electronic states in our DFT code, 3 runs (160 atoms): 22 to 26 s each on one H100.", "HSE06 in our DFT code: both charges' relaxations, the points of both curves, and the searches for lower electronic states (160 atoms): 170 s on one H100.", "HSE06 relaxation of the perfect supercell, and band edges in the primitive cell, in our DFT code (160 atoms): 12 s on one H200.", "HSE06 electron–phonon couplings with the band edges in our DFT code (160 atoms): 106 s on one H100.", "DD-r²SCAN in our DFT code: both charges' relaxations, the points of both curves, and the searches for lower electronic states (160 atoms): 187 s on one H100.", "DD-r²SCAN relaxation of the perfect supercell, and band edges in the primitive cell, in our DFT code (160 atoms): 15 s on one H100.", "HISS in our DFT code: both charges' relaxations, the points of both curves, and the searches for lower electronic states (160 atoms): 200 s on one H100.", "HISS relaxation of the perfect supercell, and band edges in the primitive cell, in our DFT code (160 atoms): 33 s on one H200.", "r²SCAN in our DFT code: both charges' relaxations, the points of both curves, and the searches for lower electronic states (160 atoms): 1,022 s on 32 vCPUs (AMD EPYC 9755).", "r²SCAN relaxation of the perfect supercell, and band edges in the primitive cell, in our DFT code (160 atoms): 17 s on 32 vCPUs (AMD EPYC)."]}